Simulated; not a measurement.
{"material": "amorphous Ga₄₅Sn₃₅Zn₂₀ oxide", "nominal_atomic_percent": {"Ga": 17.48, "O": 61.17, "Sn": 13.59, "Zn": 7.77}, "how_its_cells_were_made": "The learned potential PET-MAD-S 1.6 cooled 6 melts of about 103 atoms (starting temperature 3300 to 3600 K) at 72 to 79 K/ps, with its pressure corrected to DFT's, to 45% of their starting temperature, and then to 300 K in a few ps. VASP, in r²SCAN+rVV10 without spin, then relaxed each glass's atoms and volume at 0 K. Springs kept the hot anions from pairing. So fast a quench leaves more disorder than a real glass has, and the composition may really crystallise or unmix.", "cell": "Number 6 of 6. One cell's values scatter about the glass's.", "atoms_in_the_cell": {"Ga": 18, "O": 63, "Sn": 14, "Zn": 8}, "structure": {"method": "A learned potential's quench, last relaxed in r²SCAN+rVV10 by our DFT code.", "cubic_cell_side_angstrom": 10.684, "positions_angstrom": {"Ga": [[4.98, 0.18, 10.19], [6.12, 0.17, 2.7], [7.81, 6.19, 4.02], [8.57, 1.14, 8.07], [2.64, 3.34, 3.03], [1.65, 2.57, 8.36], [8.42, 3.81, 9.16], [2.04, 7.7, 1.88], [0.01, 7.52, 4.54], [1.77, 10.07, 0.3], [6.84, 5.95, 10.11], [9.0, 6.74, 8.51], [8.92, 1.02, 2.97], [4.88, 7.73, 3.39], [6.34, 2.63, 0.28], [7.79, 3.83, 5.88], [3.03, 7.93, 6.06], [2.85, 0.13, 6.76]], "O": [[1.53, 2.7, 10.29], [4.15, 7.19, 7.8], [9.78, 2.48, 9.12], [7.58, 2.77, 7.73], [6.19, 2.75, 5.74], [4.85, 1.05, 4.0], [8.72, 5.8, 10.22], [6.58, 4.2, 9.71], [8.24, 10.37, 1.81], [6.29, 8.64, 6.6], [1.39, 4.44, 3.61], [2.59, 1.61, 2.49], [2.29, 5.76, 6.36], [9.13, 4.93, 7.78], [7.24, 4.29, 3.97], [0.38, 7.27, 2.68], [8.0, 0.18, 9.57], [2.95, 8.49, 0.28], [6.92, 9.91, 4.15], [7.5, 5.8, 5.86], [5.81, 3.71, 1.74], [5.27, 4.81, 7.24], [0.86, 3.12, 6.69], [10.07, 0.38, 7.26], [3.2, 0.43, 10.48], [1.9, 0.76, 5.16], [5.54, 1.82, 9.45], [9.35, 3.02, 5.25], [8.21, 2.87, 0.42], [8.81, 7.82, 4.15], [4.54, 7.02, 5.15], [10.32, 8.77, 5.93], [8.92, 8.06, 0.89], [1.93, 7.69, 4.61], [3.81, 9.68, 5.36], [4.64, 9.46, 2.75], [0.01, 0.48, 0.71], [6.54, 7.11, 2.98], [4.65, 0.8, 7.03], [3.53, 6.68, 2.53], [9.88, 2.52, 2.46], [3.11, 4.01, 1.25], [3.5, 3.15, 8.08], [4.03, 4.05, 3.99], [7.02, 6.85, 8.48], [0.48, 9.33, 9.81], [2.22, 9.05, 7.32], [10.66, 4.41, 0.73], [1.16, 6.66, 0.4], [9.76, 0.34, 4.41], [1.43, 4.63, 8.62], [3.5, 5.69, 9.84], [7.51, 0.13, 6.77], [10.3, 5.77, 5.18], [1.82, 0.83, 8.05], [5.66, 0.93, 1.06], [5.55, 6.75, 0.39], [0.11, 6.94, 7.97], [7.2, 1.77, 3.09], [8.95, 5.42, 2.62], [1.85, 9.61, 2.22], [5.45, 9.27, 9.46], [8.98, 8.64, 8.67]], "Sn": [[0.32, 5.16, 6.92], [1.77, 4.82, 10.62], [4.25, 7.67, 9.8], [5.69, 2.99, 3.79], [0.04, 1.52, 5.72], [5.43, 2.67, 7.62], [5.78, 10.43, 5.72], [9.3, 9.81, 10.67], [0.22, 9.04, 7.8], [10.28, 2.42, 0.43], [3.39, 5.15, 7.88], [3.04, 10.62, 3.56], [5.94, 6.69, 6.71], [9.99, 6.36, 1.19]], "Zn": [[3.1, 2.09, 0.64], [7.95, 8.57, 2.58], [8.66, 9.62, 5.38], [4.65, 5.31, 1.52], [8.05, 3.7, 2.22], [10.22, 4.22, 3.84], [2.63, 5.79, 4.32], [7.14, 9.3, 8.29]]}}, "density": {"method": "The volume that VASP's r²SCAN+rVV10 gave after the learned potential's quench.", "known_error": "It was 4% from the measured density (root mean square) in 45 oxide glasses and dense films.", "g_per_cm3": 6.06}, "thermal_conductivity": {"method": "Calculated by the harmonic theory of Allen and Feldman, in r²SCAN+rVV10 without spin, by our plane-wave PAW DFT code. That relaxed the cell's atoms again at its volume, to 0.003 eV/Å, and found its force constants by perturbation theory, at 500 eV and Γ. They were interpolated to 4×4×4 wavevectors, with the long-ranged forces of the Born charges. A mode's diffusivity sums its couplings to the others by the heat flux, and we gave that sum's delta function a Gaussian's standard deviation of 1 meV, which is four spacings of the lower half of the modes. The modes have Bose–Einstein statistics, and the structure is frozen at every temperature. Anharmonicity, the long free paths of sound waves, any electrons' heat and a film's interfaces are left out.", "known_error": "It usually reads low, and it failed its check on films. For about 55 bulk oxide glasses at room temperature, it gave a median 0.8 of the measured value, and 0.65 to 1.1 for eight in ten. About a quarter of those were measured as diffusivities, which we multiplied by our own heat capacities. For 19 oxide and nitride films the median was 0.8 too, but that range was 0.5 to 1.6, and it predicted the changes between one laboratory's films no better than assuming none. In–Zn and In–Ga–Zn oxides read 0.45 to 0.75, and no oxide of Hf or Zr could be checked. Other temperatures are nearly unchecked, and the cold values can be much lower still, as Si₃N₄'s was at 100 K.", "at_300_k_w_per_m_k": 0.935, "along_x_y_and_z_at_300_k_w_per_m_k": [0.937, 0.961, 0.906], "by_temperature_w_per_m_k": {"100 K": 0.498, "150 K": 0.672, "200 K": 0.792, "250 K": 0.876, "300 K": 0.935, "400 K": 1.01, "500 K": 1.05, "600 K": 1.07}}, "dielectric_response": {"method": "Perturbation theory in r²SCAN+rVV10 by our DFT code, on a shifted 2×2×2 mesh, with the ions' part from the harmonic modes at Γ. One soft mode can dominate that part in a cell.", "known_error": "These weren't themselves checked against measurements. In 356 oxide cells both constants were a median 2% above those of a method in VASP, whose static constant erred by about 25% against measured oxides. That one was 1.6 to 1.8 times too high for five of nine films with much La or Zr, and only 0.4 to 0.6 of the four highest measured constants, those of Nb₂O₅, SrTa₂O₆, LaLuO₃ and a bismuth borate.", "electronic_dielectric_constant": 4.08, "static_dielectric_constant": 14.4, "mean_born_charges_e": {"Ga": 3.05, "O": -2.06, "Sn": 4.09, "Zn": 2.24}}, "run_times": ["r²SCAN+rVV10 relaxation, perturbation theory with a field and Allen–Feldman sums in our DFT code (103 atoms): 687 s on 16 vCPUs (AMD EPYC)."]}